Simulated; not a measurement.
{"formula": "ScAg7", "space_group": "Fm-3m", "property": "plasma frequency and Fermi velocity", "method": {"name": "r²SCAN", "program": "The DFT code and BoltzTraP2 26.3.1", "known_error": "In our tests on 28 metals, its plasma frequencies missed the measured ones by 13% in the median and were mostly too high, most of all in the magnets Fe and FeSn, at 1.7 and 2.6 times the measured."}, "notes": ["BoltzTraP2 interpolated the bands from 145 irreducible k-points. The sums over the Fermi surface are at 300 K, without spin–orbit coupling. The plasma frequency is Drude's, unscreened. All electrons are taken to have one mean free path λ, which isn't calculated. Correlations that make electrons heavier are left out."], "values": {"plasma_frequency_eV": 4.26, "rms_fermi_velocity_1e5_m_per_s": 6.51, "resistivity_times_mean_free_path_1e-16_ohm_m2": 18.4}, "structure": {"cell": {"a": 8.289}, "sites": [["Sc", "4a", 0, 0, 0], ["Ag", "4b", 0.5, 0.5, 0.5], ["Ag", "24d", 0, 0.25, 0.25]], "relaxed_in": "r²SCAN", "starting_structure": "a calculated one from the Alexandria database"}, "ground_state": {"method": "r²SCAN", "program": "dft", "energy_above_hull_meV_per_atom": 107, "magnetic_order": "none"}, "notes_on_the_results": {"notes": ["On their own k-mesh, these sums have 0.29 states per eV and atom at the Fermi level."]}, "run_times": {"this_property": ["r²SCAN single point with band energies, 3 runs (8 atoms, 7×7×7 k-mesh): from 12 s (bands at 145 k-points) to 35 s (bands at 56 k-points) on 4 vCPUs, summing to 74 s.", "r²SCAN single point with band energies, 2 runs (8 atoms, 7×7×7 k-mesh, bands at 320 k-points): 10 to 13 s each on 16 vCPUs (AMD EPYC).", "BoltzTraP2, band interpolation and Boltzmann transport, 3 runs (8 atoms, 5 bands): from 9 s (145 irreducible k-points) to 10 s (56 irreducible k-points) on 4 vCPUs (AMD EPYC), summing to 29 s.", "Together these used 13 vCPU-minutes."]}}